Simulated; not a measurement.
{"formula": "Sc4NIBr4", "space_group": "C2/m", "property": "relaxed structure and formation energy", "method": {"name": "r²SCAN+rVV10", "program": "dft"}, "notes": ["The values with spin–orbit coupling rest on a further run, with no atom moved. All the others leave it out.", "The hull is built from a list of measured and predicted phases of these elements, in the same method. Most of those were relaxed by a learned potential and then loosely by DFT, which in a few left the potential's cell as it was.", "In our tests the cohesive energies of 22 transition metals missed by 0.4 eV per atom on average, and a compound carries its elements' errors in proportion.", "A label such as Sc1 counts that element's sites, in the structure's order.", "Our list of phases has no other structure of this formula, so none was compared."], "caution": "Some of these results are doubtful; see the notes after them.", "values": {"formation_energy_eV_per_atom": -1.704, "energy_above_hull_meV_per_atom": 23, "cohesive_energy_eV_per_atom": 4.61, "band_gap_eV": 0.0, "states_at_fermi_level_per_eV_per_atom": 0.1, "unenhanced_sommerfeld_coefficient_mJ_per_K2_per_mol_of_atoms": 0.24, "density_g_per_cm3": 4.64, "volume_Å3_per_atom": 22.9, "magnetic_order": "none", "formation_energy_with_spin_orbit_eV_per_atom": -1.699, "band_gap_with_spin_orbit_eV": 0.0, "states_at_fermi_level_with_spin_orbit_per_eV_per_atom": 0.1, "dimensions_of_bonding": 3, "is_polar": false, "nearest_neighbours_Å": {"Sc–N": 2.14, "Sc–Br": 2.69, "Sc–I": 3.07}, "neighbours": {"Sc1": "1 N at 2.14 Å, 5 Br (2 at 2.69, 2 at 2.71 and 1 at 3.25 Å) and 4 Sc (2 at 3.14 and 2 at 3.15 Å) [ScNBr₅ octahedron, uneven bonds, angles 78 to 102°]", "Sc2": "2 N at 2.31 Å (103° apart), 2 Br at 2.73 and 2.77 Å, 5 Sc (1 at 2.88, 2 at 3.14 and 2 at 3.15 Å) and 2 I at 3.07 Å [ScN₂Br₂I₂ octahedron, angles 72 to 103°]", "N": "6 Sc (2 at 2.14 and 4 at 2.31 Å)", "I": "4 Sc at 3.07 Å", "Br1": "4 Sc (2 at 2.71, 1 at 2.77 and 1 at 3.25 Å)", "Br2": "3 Sc (2 at 2.69 and 1 at 2.73 Å)"}, "lowest_mixture_of_other_formulas": [{"formula": "Sc2Br3", "space_group": "C2/m", "share_of_atoms": 0.351, "formation_energy_eV_per_atom": -1.622, "structure_is_from": "Alexandria"}, {"formula": "Sc7NBr12", "space_group": "R-3", "share_of_atoms": 0.315, "formation_energy_eV_per_atom": -1.832, "structure_is_by_analogy": true}, {"formula": "Sc6N5", "space_group": "C2/m", "share_of_atoms": 0.185, "formation_energy_eV_per_atom": -2.07, "structure_is_from": "Alexandria"}, {"formula": "Sc12I25", "space_group": "P-1", "share_of_atoms": 0.148, "formation_energy_eV_per_atom": -1.326, "structure_is_from": "the Materials Project"}], "energy_above_that_mixture_meV_per_atom": 23}, "structure": {"cell": {"a": 16.649, "b": 3.606, "c": 7.849, "beta": 103.6}, "sites": [["Sc", "4i", 0.132, 0, 0.0657], ["Sc", "4i", 0.5006, 0, 0.1838], ["N", "2a", 0, 0, 0], ["I", "2c", 0, 0, 0.5], ["Br", "4i", 0.3326, 0, 0.1647], ["Br", "4i", 0.3334, 0, 0.6734]], "relaxed_in": "r²SCAN+rVV10", "before_relaxation": {"source": "a calculated one from the Open Quantum Materials Database", "space_group": "C2/m", "cell": {"a": 18.314, "b": 3.611, "c": 7.931, "beta": 102.44}, "sites": [["Sc", "4i", 0.1186, 0, 0.0592], ["Sc", "4i", 0.5, 0, 0.1836], ["N", "2a", 0, 0, 0], ["I", "2c", 0, 0, 0.5], ["Br", "4i", 0.346, 0, 0.1636], ["Br", "4i", 0.347, 0, 0.6845]]}}, "notes_on_the_results": {"notes": ["DFT reaches this structure both by itself and after a learned potential has taken the relaxation's first steps. No distortion of lower symmetry was looked for, except any that an order of spins or orbitals brings, so the crystal may be unstable against one.", "The states at the Fermi level are averaged over about 0.1 eV. Its bands overlap so little that this average may be what gives it most of them, so they and the Sommerfeld coefficient are only rough.", "Through its 1 N and 5 Br, Sc1 shares edges with 8 Sc, and corners with 2 Sc (Sc–N/Br–Sc 170 to 180°). Through its 2 N, 2 I and 2 Br, Sc2 shares edges with 8 Sc, and corners with 5 Sc (Sc–N/Br/I–Sc 170 to 180°).", "The crystal's strongest bonds, judged by their lengths, formed layers before its relaxation, and now form a three-dimensional network. A bond that joins them, Sc–Br, has shortened from 4.07 to 3.25 Å.", "The formation energy is relative to hcp Sc (ferromagnetic in r²SCAN+rVV10, unlike the real metal; the moments lower that metal by about 40 meV per Sc atom), N₂ molecules, solid I₂ and solid Br₂.", "No lower state came from starting with parallel spins.", "Any gap is under 0.05 eV, as the valence and conduction bands touch or nearly do.", "With spin–orbit coupling it has no gap, as the valence and conduction bands touch. Without it there is none, as they touch.", "Its bands, in r²SCAN+rVV10, touch or overlap only slightly, and that functional can close a real gap."], "on_the_method": {"known_error": "On compounds with a large volume per atom in our tests, it missed measured formation enthalpies by 0.06 eV per atom and volumes by 1.7% on average. Its competing phases and elements may have used any of our builds. Put on one zero, their energies agreed within 0.13 meV per atom in nine of ten, but about one magnetic run in fifty ended in another state."}}, "run_times": {"relaxation_and_ground_state": ["The learned potential PET-MAD, first guess at the structure, which DFT may not use (10 atoms): 11 s on 4 vCPUs (AMD EPYC).", "r²SCAN+rVV10 single point, 3 runs (10 atoms): from 7 s (96 k-points, light settings) to 19 s (60 k-points, spin-polarised) on 4 vCPUs (AMD EPYC), summing to 41 s.", "r²SCAN+rVV10 single point, 5 runs (10 atoms): from 5 s (96 k-points, spin-polarised, light settings) to 13 s (192 k-points) on 16 vCPUs, summing to 43 s.", "r²SCAN+rVV10 relaxation, 4 runs (10 atoms): from 5 s (60 k-points, 2 steps) to 14 s (96 k-points, 8 steps) on 16 vCPUs, summing to 42 s.", "r²SCAN+rVV10 single point with band energies, 3 runs (10 atoms, 192 k-points): from 6 s (bands at 30 k-points) to 13 s (bands at 284 k-points) on 16 vCPUs, summing to 28 s.", "r²SCAN+rVV10 single point with density of states (10 atoms, 96 k-points, 768-point k-mesh for the density of states): 15 s on 16 vCPUs (AMD EPYC).", "r²SCAN+rVV10+SOC single point with density of states (10 atoms, 96 k-points, 768-point k-mesh for the density of states): 2.0 min on 16 vCPUs (AMD EPYC).", "r²SCAN+rVV10+SOC single point with band energies (10 atoms, 96 k-points, bands at 13 k-points): 13 s on 16 vCPUs (AMD EPYC).", "Together these used 73 vCPU-minutes."]}}